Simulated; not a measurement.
{"formula": "CrPuO3", "space_group": "Pnma", "property": "a calculation that gave no result", "of": {"calculation": "a slab", "settings": {"faces": 3, "most_electrons": 3000, "hybrid_electrons": 1200, "states": true, "thickness": 12, "hybrid": true}, "face": "(0 1 0)", "cut": "2 of 2"}, "method": {"name": "a slab, for the crystal as relaxed in r²SCAN", "program": "dft"}, "notes": ["The remaining notes are on the crystal's structure and ground state.", "A partly filled 5f shell has several states in r²SCAN, and a calculation can end in one that is up to 0.1 eV per atom above the lowest, with another gap and another ranking of the magnetic orders.", "r²SCAN puts the filled 5f levels of plutonium too high and the empty ones too low, so the real gap may be much wider than r²SCAN's, as it was by 1.5 to 2 eV in our tests of three dioxides.", "With spin–orbit coupling a gap in r²SCAN is usually too narrow, so it needn't be nearer the real one than the gap without.", "r²SCAN can choose the wrong magnetic order, or give one to a crystal that really has none."], "caution": "The crystal's structure or ground state is in some doubt; see the notes after the results.", "structure": {"cell": {"a": 5.454, "b": 7.686, "c": 5.44}, "sites": [["Cr", "4a", 0, 0, 0], ["Pu", "4c", 0.0332, 0.25, 0.497], ["O", "4c", 0.4859, 0.25, 0.5702], ["O", "8d", 0.2019, 0.5345, 0.7019]], "relaxed_in": "r²SCAN", "starting_structure": "a calculated one from the Open Quantum Materials Database"}, "ground_state": {"method": "r²SCAN", "program": "dft", "energy_above_hull_meV_per_atom": 0, "magnetic_order": "antiferromagnetic", "kind_of_order_is_decided_in_this_method": false}, "notes_on_the_results": {"notes": ["The slab of (0 1 0) gave no values. A run needed more time or memory than it was given.", "The remaining notes are on the crystal's structure and ground state.", "The ground state's moments on plutonium are the spins alone, without the orbital moments that spin–orbit coupling brings. The real moments on plutonium, and their order, may be quite different, or they may vanish.", "The magnetic order is undecided, since the lowest states are too close to rank with confidence.", "The gap depends on the order: in r²SCAN and on the same k-points, another state, with a net moment of 5.0 μB per formula unit, has a gap that is 0.30 eV narrower.", "In its magnetic order, a distortion shifts atoms by up to 0.02 Å, which is averaged out in the structure that is given."]}, "run_times": {"this_calculation": ["The learned potential PET-OMat, first guess at the structure, which DFT may not use (20 atoms): 9 s on 4 vCPUs (Intel Xeon).", "The learned potential PET-OMat, screening and relaxations of candidate slabs, 5 runs: from 77 s (at most 96 atoms, 1 face) to 3.8 min (at most 200 atoms, 1 face) on 16 vCPUs (Intel Xeon), summing to 11 min.", "r²SCAN relaxation in a fixed cell, 3 runs (spin-polarised, cell with vacuum): from 17 min (60 atoms, 15 k-points, 5 steps) to 46 min (40 atoms, 35 k-points, 7 steps) on 16 vCPUs, summing to 87 min.", "r²SCAN relaxation in a fixed cell (40 atoms, 15 k-points, spin-polarised, cell with vacuum, 15 steps): 90 min on 32 vCPUs (Intel Xeon).", "r²SCAN single point, 7 runs (spin-polarised): from 58 s (20 atoms, 180 k-points) to 54 min (40 atoms, 80 k-points, cell with vacuum) on 16 vCPUs, summing to 1.8 h.", "r²SCAN single point (60 atoms, 36 k-points, spin-polarised, cell with vacuum): 1.8 h on 32 vCPUs (AMD EPYC).", "r²SCAN single point with band energies, 2 runs (spin-polarised): 42 s (20 atoms, 96 k-points, bands at 1 k-point) and 30 min (60 atoms, 24 k-points, bands at 29 k-points, cell with vacuum) on 16 vCPUs.", "r²SCAN single point with band energies (20 atoms, 32 k-points, bands at 1 k-point, spin-polarised): 1.7 min on 4 vCPUs (Intel Xeon).", "HSE06 single point, 3 runs (spin-polarised): from 6.3 min (20 atoms, 32 k-points) to 81 min (40 atoms, 9 k-points, cell with vacuum) on 16 vCPUs, summing to 96 min.", "PBEsol+U single point, 2 runs (20 atoms, 18 k-points, spin-polarised): 57 to 86 s each on 4 vCPUs (Intel Xeon).", "PBEsol+U search for the lowest filling of the orbitals (20 atoms, 18 k-points, spin-polarised, light settings): 6.8 min on 4 vCPUs (Intel Xeon).", "HSE06 single point, with its SCF unconverged (40 atoms, 9 k-points, spin-polarised, cell with vacuum): 16 min on 16 vCPUs (Intel Xeon).", "r²SCAN single point, with its SCF unconverged, 3 runs (spin-polarised, cell with vacuum): from 23 min (60 atoms, 36 k-points) to 5.0 h (120 atoms, 18 k-points) on 16 vCPUs, summing to 10 h.", "r²SCAN single point, with its SCF unconverged, 2 runs (60 atoms, 100 k-points, spin-polarised, cell with vacuum): 68 min to 2.8 h each on 32 vCPUs (Intel Xeon).", "r²SCAN single point, out of memory, 2 runs (spin-polarised, cell with vacuum): 2 s (120 atoms, 18 k-points) and 5 s (60 atoms, 100 k-points) on 32 vCPUs (Intel Xeon).", "r²SCAN relaxation in a fixed cell, with its SCF unconverged (40 atoms, 15 k-points, spin-polarised, cell with vacuum): 12 min on 16 vCPUs (Intel Xeon).", "Together these used 495 vCPU-hours."]}}